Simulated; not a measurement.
{"formula": "CsRb2PaS4", "space_group": "C2/m", "property": "refractive index and optical absorption", "method": {"name": "r²SCAN+rVV10 by independent particles, moved to HSE06's gap, without excitons, local fields, phonons or spin–orbit coupling", "program": "dft", "known_error": "In our tests on 54 crystals with direct gaps over 1.2 eV, it missed the refractive index measured below the gap by 3% on average, while Abbe numbers were about a quarter too high, and absorption near the edge was often only half the measured."}, "notes": ["If p, d or f levels of Pa form a band edge, spin–orbit coupling mixes them, which can brighten a weak or forbidden transition, though not one that parity forbids, and can shrink the spread between polarisations. r²SCAN+rVV10 misplaces the f levels of Pa, so the transitions from or to them are unreliable.", "The onsets share the error of HSE06's gap. In our three tests on gaps that end in an empty f level, HSE06 without spin–orbit coupling lay 0 to 1.1 eV above the measured optical gap.", "Coordinates of k are in the reciprocal axes of the conventional cell.", "The remaining notes are on the crystal's structure and ground state.", "Few compounds of Pa have been made, so a missing competing phase is likelier than usual.", "The gap in r²SCAN+rVV10 is typically 20 to 30% too narrow, by our tests.", "With spin–orbit coupling a gap in r²SCAN+rVV10 is usually too narrow, so it needn't be nearer the real one than the gap without."], "caution": "Some of these results are doubtful; see the notes after them.", "structure": {"cell": {"a": 14.873, "b": 4.214, "c": 8.31, "beta": 105.88}, "sites": [["Cs", "2a", 0, 0, 0], ["Rb", "4i", 0.2694, 0, 0.7605], ["Pa", "2d", 0, 0.5, 0.5], ["S", "4i", 0.0973, 0, 0.4186], ["S", "4i", 0.3888, 0, 0.2036]], "relaxed_in": "r²SCAN+rVV10", "starting_structure": "a calculated one from the Alexandria database"}, "values": {"refractive_index_at_long_wavelengths": 2.1, "electronic_permittivity": 4.41, "refractive_index_at_589_nm": 2.22, "refractive_index_at_589_nm_by_polarisation": {"at 20° from a": 2.07, "along b": 2.27, "at 36° from c": 2.3}, "birefringence_at_long_wavelengths": 0.179, "birefringence_at_589_nm": 0.224, "abbe_number": 11, "onset_of_direct_absorption_at_1_per_μm_eV": 3.07, "onset_above_band_gap_eV": 0.19, "onset_of_direct_absorption_at_10_per_μm_eV": 3.33, "direct_absorption_at_589_nm_per_μm": 0, "efficiency_of_an_ideal_solar_cell_0.5_μm_thick_by_direct_absorption_percent": 4.0}, "ground_state": {"method": "r²SCAN+rVV10", "program": "dft", "energy_above_hull_meV_per_atom": 3, "magnetic_order": "none"}, "notes_on_the_results": {"notes": ["Every transition is moved up by 0.95 eV, which makes the least direct gap 2.93 eV, as in HSE06. The band gap in HSE06 is 2.88 eV, and without phonons nothing is absorbed between the two.", "The transition across r²SCAN+rVV10's least direct gap, at the zone-boundary point k = (0.5, 0.5, 0), is weak: its Kane energy 2|p|²/m is 0.02 eV, as a mean over polarisations. That is summed over the 2 transitions within about 0.03 eV of the lowest. The first transition at that point whose mean Kane energy is 1 eV or more lies 2.88 eV higher.", "Some polarisation reaches 1 per μm at 3.06 eV, and at 3.33 eV all of them do, a spread of 0.27 eV. The first polarisation lies along b and the last at 8° from a, 90° apart.", "Up to 10 eV, the mean ε₂, smoothed by 0.1 eV, has peaks of 4.2 at 4.1 eV, 6.5 at 5.8 eV, 3.6 at 7.2 eV and 5.0 at 9.3 eV.", "Sunlight (AM1.5G) offers 2.6 mA/cm² above the band gap of 2.88 eV, of which a film 500 nm thick on a mirror, with no reflection at its front, absorbs 1.7 by direct transitions. With only the radiative loss of a perfect absorber with that gap, a film's efficiency would be 4.0%.", "Spin–orbit coupling, which is left out, narrows the least direct gap by 0.21 eV, and may move the onsets by as much. The Abbe number would be lower, with the edge so near to blue light."]}, "run_times": {"this_property": ["HSE06 single point with band energies (8 atoms, 36 k-points, bands at 6 k-points): 95 s on 16 vCPUs (AMD EPYC).", "r²SCAN+rVV10 single point with independent-particle optics (8 atoms, 80 k-points, 88 bands, k·p interpolation between the k-points): 41 s on 4 vCPUs (AMD EPYC).", "r²SCAN+rVV10 single point with independent-particle optics (8 atoms, 80 k-points, 1 k-point for the optics, 28 empty bands): 31 s on 4 vCPUs (AMD EPYC).", "Together these used 30 vCPU-minutes."]}}